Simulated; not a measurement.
{"material": "amorphous SiO₂/largely crystalline HfO₂ with an oxide layer of 50% Dy and 50% La", "family": "dipole layers between amorphous silica and largely crystalline hafnia", "design": {"dopant": "La", "codopant": "Dy", "share": 50}, "added_cations_1e14_per_cm2": {"Dy": 3.63, "La": 3.63}, "method": "Learned potentials made this structure. NEP89 quenched the two films, and PET-MAD relaxed them, and then, with every mass set to 25 u, melted the middle of the stack at 5000 K, held it at 3200 K for 4.5 ps, cooled it to 1400 K in 9 ps and then to 100 K, and relaxed it. r²SCAN in our DFT code at 500 eV (PAW, Γ point, dipole correction) then relaxed it for up to 12 steps, towards 0.12 eV/Å. Atoms tagged 0 stayed where the potentials put them, and those tagged 2 moved as one body. The undoped stacks' and crystalline oxides' values were calculated beforehand in our DFT code, with the same PAW files. A threshold shift is the vacuum step of a blank, which is the same stack with a layer of HfO₂, less this stack's. The learned potential is poor for open 4f shells, so it melted Y in place of Dy, and only the DFT relaxation tells the two apart. There Dy is trivalent, with its 4f electrons held in the core, so their levels are left out of the gap.", "check_against_measurements": "This method missed its check: for six elements, differences between mean shifts were 0.32 V off, where 0.25 was allowed and predicting no change gives 0.44. That supports a large change's direction, and not its size. The other quantities are unchecked. Measured with Dy alone, in other stacks: about −0.25 V from a 1 nm cap, of which an unknown share reached the interface (Van Elshocht et al., Journal of Vacuum Science and Technology B 27, 209, 2009).", "limits": "There is no silicon channel, gate metal or fixed charge, and the layer was put at the interface by hand. The potentials have no explicit long-range electrostatics. PET-MAD's energies favour large dipoles more than r²SCAN's do, so it probably exaggerates differences between layers. The slab's free faces can set its gap. The melt's height is fixed by an assumed volume for each oxide, which the added thickness mostly repeats.", "note": "This is one small glass. Its step scatters from glass to glass by 0.6 to 1.2 V, depending on the layer, so only the mean of many is a prediction. A state's shares are as our DFT code divides it among the atoms, and another division would give other shares.", "caution": "Some of these results are doubtful; see the notes after them.", "zero_of_the_shifts": "The blank only adds HfO₂ to HfO₂, which should shift nothing, yet its vacuum step lies 0.26 ± 0.05 V from that of the stack with no layer, for an unknown cause. So the zero of these shifts is unsure by about that much, and those from the blank were mostly more negative than the measured ones.", "threshold_shift_of_all_cells_V": {"mean": -0.479, "standard_error": 0.073, "cells": 128, "mean_from_the_stack_with_no_layer": -0.215}, "r2SCAN": {"vacuum_step_hafnia_less_silica_eV": -1.254, "slab_gap_eV": 4.03, "highest_filled_state_shares": {"Si": 0.03, "O": 0.95, "Hf": 0.0, "Dy": 0.01, "La": 0.01}, "lowest_empty_state_shares": {"Si": 0.0, "O": 0.39, "Hf": 0.6, "Dy": 0.0, "La": 0.0}, "threshold_shift_V": -0.219, "largest_force_left_eV_per_angstrom": 0.064, "dopants": {"Dy": {"effective_coordination_number": 5.55, "oxygen_bond_angstrom": 2.272, "share_of_its_oxygens_on_Si": 0.52, "share_of_its_oxygens_on_Hf": 0.57}, "La": {"effective_coordination_number": 5.1, "oxygen_bond_angstrom": 2.402, "share_of_its_oxygens_on_Si": 0.57, "share_of_its_oxygens_on_Hf": 0.43}}, "Si_O_Si_bridges": 40, "oxygens_on_one_Si": 16, "O_O_bonds": 0}, "structure_from_the_learned_potentials": {"cell_angstrom": [10.5, 10.5, 29.0], "elements": "Si Si O O O O O Si O O Si O O O Si O O O Si O O Si Si O O O O Si O O O O Si O Si O Si O Si O O O O O Si O Si Si Si O O Si Si O O O O O O Si O O O O O Si O Si Si O Si O O O O Hf O Hf Hf Hf O O O O O O Hf Hf Hf O O O Hf Hf Hf O O O O O Hf O O O O Hf Hf O O Hf O Hf O O O Hf Hf O O O Hf Hf O O Hf O Hf Hf O Hf O Hf O O O O O O O O O O O O O O Dy O Dy O La La O Dy O O La O La O O O Dy O", "tags": "00011101010000001100100100011011000111101101111110000000010110110001011022212212211211211212211211212222111122221212121212111122212211111111222211111111111111111111", "positions_angstrom": [[7.484, 8.54, 6.035], [7.099, 0.85, 6.024], [1.597, 6.34, 5.693], [8.265, 0.083, 11.68], [5.374, 3.403, 11.673], [10.016, 2.328, 11.305], [4.735, 9.194, 8.702], [3.77, 8.425, 11.483], [6.748, 2.186, 5.157], [9.744, 6.18, 19.486], [2.865, 2.581, 6.16], [6.34, 3.605, 7.268], [8.898, 7.745, 6.082], [1.711, 3.65, 5.723], [1.023, 4.974, 6.334], [5.766, 0.5, 6.923], [2.622, 4.968, 12.377], [7.426, 4.706, 11.939], [5.43, 6.338, 5.799], [4.28, 2.982, 5.52], [7.569, 2.32, 10.326], [6.027, 9.98, 8.174], [9.657, 0.68, 7.854], [3.437, 4.585, 9.762], [5.428, 6.012, 7.414], [2.886, 7.628, 7.65], [1.308, 4.886, 7.936], [4.328, 2.074, 11.761], [1.348, 6.206, 10.248], [9.919, 5.189, 6.143], [6.59, 0.152, 9.503], [9.099, 4.527, 14.727], [6.574, 5.019, 8.051], [10.076, 2.051, 8.648], [5.82, 3.424, 5.727], [1.523, 3.005, 9.957], [7.925, 0.688, 10.214], [5.341, 8.425, 11.923], [2.7, 5.537, 10.892], [6.456, 7.503, 5.369], [5.23, 0.799, 11.994], [9.908, 4.554, 9.622], [7.07, 8.876, 7.583], [3.734, 6.799, 11.118], [6.829, 3.668, 10.874], [6.449, 4.667, 9.603], [8.384, 5.91, 15.086], [8.912, 8.825, 15.276], [3.532, 9.17, 14.384], [3.097, 2.569, 7.759], [2.08, 8.963, 5.564], [1.762, 10.338, 6.394], [2.645, 7.499, 6.045], [8.332, 1.097, 7.044], [2.472, 10.2, 7.838], [7.482, 9.965, 5.223], [10.321, 6.966, 8.093], [2.84, 8.949, 10.196], [4.007, 6.961, 5.356], [0.427, 5.702, 9.032], [6.886, 6.116, 14.422], [2.395, 1.121, 5.639], [9.128, 10.46, 9.249], [3.835, 1.99, 10.188], [0.201, 0.15, 6.723], [9.241, 6.435, 6.972], [7.943, 5.784, 7.663], [10.418, 2.997, 9.904], [3.154, 8.936, 8.572], [2.954, 9.027, 12.802], [2.994, 3.055, 9.323], [5.884, 4.93, 5.071], [5.634, 4.131, 21.913], [5.636, 7.632, 21.906], [8.161, 0.638, 22.107], [8.117, 9.559, 18.586], [8.158, 7.636, 22.104], [4.377, 0.631, 23.49], [5.357, 0.633, 19.691], [9.627, 4.134, 23.502], [2.907, 7.628, 22.097], [4.183, 0.883, 17.811], [1.365, 0.56, 18.101], [0.386, 0.644, 21.908], [7.036, 2.848, 16.393], [4.316, 5.824, 19.722], [4.378, 4.129, 23.495], [2.689, 2.363, 18.183], [0.667, 7.579, 19.791], [5.667, 2.383, 23.87], [4.315, 7.787, 14.752], [0.383, 4.132, 21.919], [9.627, 7.635, 23.491], [7.882, 2.423, 18.223], [0.389, 4.302, 19.778], [3.228, 2.377, 23.924], [1.743, 7.285, 18.12], [9.754, 9.058, 19.599], [0.419, 9.386, 23.853], [7.037, 7.737, 18.295], [1.795, 9.382, 22.386], [0.385, 7.63, 21.908], [2.911, 0.634, 22.099], [3.228, 9.379, 23.911], [9.781, 9.853, 14.368], [0.326, 0.435, 19.818], [7.999, 5.701, 18.65], [6.876, 6.029, 20.299], [8.477, 5.89, 23.923], [9.63, 0.635, 23.493], [5.638, 0.642, 21.911], [1.791, 2.382, 22.398], [1.608, 5.837, 20.367], [5.667, 9.382, 23.857], [4.416, 9.295, 19.62], [7.043, 5.884, 22.395], [5.193, 3.982, 19.782], [8.159, 4.135, 22.116], [1.575, 4.212, 18.205], [3.229, 5.884, 23.921], [5.449, 7.538, 19.697], [7.046, 9.386, 22.394], [10.484, 1.977, 14.209], [1.667, 9.376, 20.249], [8.573, 2.571, 15.015], [6.717, 2.263, 20.111], [4.376, 7.629, 23.485], [1.791, 5.879, 22.398], [8.48, 9.385, 23.922], [3.069, 5.644, 17.712], [0.418, 5.886, 23.869], [7.043, 2.385, 22.4], [6.684, 4.194, 18.48], [9.355, 1.879, 16.698], [9.24, 9.246, 16.829], [6.718, 0.537, 17.947], [6.877, 9.508, 20.242], [4.073, 2.245, 19.967], [1.24, 2.365, 20.084], [9.158, 3.862, 18.856], [8.479, 2.384, 23.929], [5.667, 5.883, 23.862], [0.419, 2.381, 23.872], [2.908, 4.13, 22.113], [2.293, 9.606, 15.371], [7.281, 8.948, 15.088], [6.5, 10.097, 13.072], [4.489, 7.3, 17.679], [5.59, 1.271, 16.013], [9.282, 7.264, 14.853], [1.994, 3.752, 14.32], [5.55, 5.85, 12.574], [2.953, 5.275, 15.837], [0.582, 0.654, 15.961], [7.946, 5.989, 16.661], [7.191, 1.323, 14.33], [2.983, 9.227, 17.739], [2.238, 2.22, 16.204], [0.04, 0.519, 12.416], [3.198, 2.303, 12.9], [4.103, 3.846, 17.979], [4.706, 10.306, 14.626], [6.004, 7.381, 16.068], [9.021, 0.919, 19.157]]}, "structure_after_r2SCAN": {"cell_angstrom": [10.5, 10.5, 29.0], "elements": "Si Si O O O O O Si O O Si O O O Si O O O Si O O Si Si O O O O Si O O O O Si O Si O Si O Si O O O O O Si O Si Si Si O O Si Si O O O O O O Si O O O O O Si O Si Si O Si O O O O Hf O Hf Hf Hf O O O O O O Hf Hf Hf O O O Hf Hf Hf O O O O O Hf O O O O Hf Hf O O Hf O Hf O O O Hf Hf O O O Hf Hf O O Hf O Hf Hf O Hf O Hf O O O O O O O O O O O O O O Dy O Dy O La La O Dy O O La O La O O O Dy O", "tags": "00011101010000001100100100011011000111101101111110000000010110110001011022212212211211211212211211212222111122221212121212111122212211111111222211111111111111111111", "positions_angstrom": [[7.484, 8.54, 6.035], [7.099, 0.85, 6.024], [1.597, 6.34, 5.693], [8.364, -0.032, 11.572], [5.516, 3.269, 11.605], [10.058, 2.24, 11.287], [4.735, 9.194, 8.702], [3.889, 8.301, 11.341], [6.748, 2.186, 5.157], [10.071, 5.68, 19.211], [2.865, 2.581, 6.16], [6.34, 3.605, 7.268], [8.898, 7.745, 6.082], [1.711, 3.65, 5.723], [1.023, 4.974, 6.334], [5.766, 0.5, 6.923], [2.642, 4.841, 12.286], [7.574, 4.622, 11.844], [5.43, 6.338, 5.799], [4.28, 2.982, 5.52], [7.68, 2.277, 10.229], [6.027, 9.98, 8.174], [9.657, 0.68, 7.854], [3.468, 4.519, 9.703], [5.428, 6.012, 7.414], [2.886, 7.628, 7.65], [1.308, 4.886, 7.936], [4.494, 1.936, 11.681], [1.379, 6.178, 10.228], [9.919, 5.189, 6.143], [6.635, 0.136, 9.479], [9.404, 4.099, 14.416], [6.574, 5.019, 8.051], [10.076, 2.051, 8.648], [5.82, 3.424, 5.727], [1.563, 2.921, 9.958], [7.987, 0.648, 10.161], [5.484, 8.287, 11.632], [2.727, 5.46, 10.832], [6.456, 7.503, 5.369], [5.369, 0.648, 11.916], [9.947, 4.522, 9.644], [7.07, 8.876, 7.583], [3.785, 6.693, 11.017], [6.939, 3.606, 10.804], [6.465, 4.641, 9.593], [8.684, 5.485, 14.77], [9.238, 8.388, 14.852], [3.825, 8.777, 14.233], [3.097, 2.569, 7.759], [2.08, 8.963, 5.564], [1.762, 10.338, 6.394], [2.645, 7.499, 6.045], [8.332, 1.097, 7.044], [2.472, 10.2, 7.838], [7.482, 9.965, 5.223], [10.321, 6.966, 8.093], [2.84, 8.895, 10.179], [4.007, 6.961, 5.356], [0.428, 5.69, 9.031], [7.126, 5.681, 14.259], [2.395, 1.121, 5.639], [9.187, 10.4, 9.21], [3.899, 1.9, 10.141], [0.201, 0.15, 6.723], [9.241, 6.435, 6.972], [7.943, 5.784, 7.663], [10.455, 2.965, 9.919], [3.154, 8.936, 8.572], [3.162, 8.847, 12.708], [3.032, 2.987, 9.326], [5.884, 4.93, 5.071], [5.978, 3.65, 21.562], [5.98, 7.151, 21.556], [8.506, 0.157, 21.757], [8.434, 9.135, 18.201], [8.503, 7.155, 21.754], [4.722, 0.15, 23.14], [5.686, 0.182, 19.375], [9.971, 3.653, 23.152], [3.252, 7.147, 21.747], [4.471, 0.427, 17.559], [1.642, 0.109, 17.772], [0.731, 0.163, 21.558], [7.356, 2.511, 16.121], [4.672, 5.357, 19.388], [4.723, 3.648, 23.145], [2.961, 1.903, 17.877], [0.973, 7.088, 19.45], [6.011, 1.902, 23.52], [4.679, 7.376, 14.364], [0.727, 3.651, 21.569], [9.972, 7.154, 23.141], [8.208, 1.972, 17.905], [0.718, 3.835, 19.435], [3.572, 1.896, 23.574], [2.051, 6.789, 17.798], [10.091, 8.579, 19.156], [0.763, 8.905, 23.503], [7.358, 7.317, 17.94], [2.14, 8.901, 22.036], [0.729, 7.149, 21.558], [3.256, 0.154, 21.749], [3.573, 8.898, 23.561], [10.153, 9.395, 13.966], [0.624, -0.049, 19.477], [8.349, 5.232, 18.32], [7.242, 5.614, 19.961], [8.822, 5.408, 23.573], [9.975, 0.154, 23.143], [5.982, 0.161, 21.56], [2.136, 1.901, 22.048], [1.957, 5.354, 20.018], [6.011, 8.902, 23.507], [4.773, 8.841, 19.371], [7.388, 5.403, 22.045], [5.509, 3.504, 19.457], [8.503, 3.654, 21.766], [1.9, 3.764, 17.864], [3.573, 5.403, 23.571], [5.81, 7.086, 19.363], [7.39, 8.905, 22.044], [10.742, 1.548, 13.961], [1.985, 8.893, 19.892], [8.828, 2.153, 14.74], [7.052, 1.8, 19.792], [4.72, 7.148, 23.135], [2.135, 5.398, 22.048], [8.824, 8.904, 23.572], [3.42, 5.205, 17.43], [0.762, 5.405, 23.519], [7.387, 1.904, 22.05], [7.016, 3.754, 18.195], [9.63, 1.398, 16.387], [9.525, 8.822, 16.412], [7.008, 0.124, 17.593], [7.246, 9.04, 19.89], [4.399, 1.783, 19.694], [1.565, 1.891, 19.735], [9.501, 3.408, 18.483], [8.824, 1.903, 23.579], [6.011, 5.402, 23.512], [0.763, 1.9, 23.522], [3.252, 3.65, 21.763], [2.601, 9.087, 15.258], [7.616, 8.521, 14.639], [6.659, 9.816, 12.88], [4.811, 6.879, 17.376], [5.733, 1.073, 15.771], [9.583, 6.818, 14.445], [2.089, 3.49, 14.152], [5.65, 5.761, 12.474], [3.329, 4.877, 15.557], [0.878, 0.179, 15.624], [8.373, 5.614, 16.368], [7.374, 0.972, 14.133], [3.277, 8.784, 17.556], [2.535, 1.765, 15.913], [0.209, 0.247, 12.066], [3.385, 2.154, 12.826], [4.431, 3.343, 17.652], [4.991, 9.898, 14.542], [6.376, 7.052, 15.798], [9.323, 0.454, 18.847]]}, "notes_on_the_results": {"known_limit": "Where our DFT code holds a lanthanide's 4f shell in the core, it uses pslibrary's PAW files with an added f projector. That projector was set by agreement with VASP, so a repeat in VASP isn't wholly independent. "}, "run_times": ["melt and quench of 2 cells with the learned potential PET-MAD, 64 runs (164 atoms): 2,774 to 5,912 s each on 4 vCPUs (AMD EPYC, Intel Xeon).", "r²SCAN relaxation in our DFT code, 128 runs (164 atoms): 111 to 2,070 s each on 16 vCPUs (AMD EPYC, Intel Xeon).", "HSE06 single point in our DFT code, 4 runs (164 atoms): 469 to 1,177 s each on 16 vCPUs (AMD EPYC, Intel Xeon)."]}